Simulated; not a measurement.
{"formula": "CaMg14Sn", "space_group": "Amm2", "property": "electric field gradients and quadrupole couplings", "method": {"name": "r²SCAN", "program": "dft", "known_error": "In our tests on 74 crystals, 83 quadrupole couplings of various elements lay typically 10% from the measured ones, and within 25% four times in five, though small ones can be far off."}, "notes": ["The gradients are for atoms at rest. Vzz is the tensor's principal value of largest size. A coupling is the size of eQVzz/h, for the isotope's tabulated quadrupole moment Q (Stone, IAEA, INDC(NDS)-0833, 2021). A site's number counts its element's sites in the structure's order.", "Spin–orbit coupling is left out, which can move the gradients at and beside Sn. In our tests it moved some heavy elements' by next to nothing, and Bi's in Bi₂Se₃ by over half."], "caution": "Some of these results are doubtful; see the notes after them.", "structure": {"cell": {"a": 10.42, "b": 6.353, "c": 11.355}, "sites": [["Ca", "2a", 0, 0, 0], ["Mg", "2b", 0.5, 0, 0.0026], ["Mg", "2b", 0.5, 0, 0.5003], ["Mg", "4c", 0.2431, 0, 0.3385], ["Mg", "4c", 0.2587, 0, 0.836], ["Mg", "4d", 0, 0.2449, 0.7503], ["Mg", "4e", 0.5, 0.2467, 0.253], ["Mg", "8f", 0.2575, 0.2505, 0.0903], ["Sn", "2a", 0, 0, 0.5088]], "relaxed_in": "r²SCAN", "starting_structure": "a calculated one from the Alexandria database"}, "values": {"sites": {"Ca": {"Vzz_1e21_V_per_m2": 1.14, "asymmetry": 0.76, "isotope": "43Ca", "quadrupole_coupling_size_MHz": 1.13, "highest_NQR_line_MHz": 0.227}, "Mg1": {"Vzz_1e21_V_per_m2": 0.3, "asymmetry": 0.06, "Vzz_axis": "along a", "isotope": "25Mg", "quadrupole_coupling_size_MHz": 1.43, "highest_NQR_line_MHz": 0.429}, "Mg2": {"Vzz_1e21_V_per_m2": 0.23, "asymmetry": 0.12, "Vzz_axis": "along c", "isotope": "25Mg", "quadrupole_coupling_size_MHz": 1.09, "highest_NQR_line_MHz": 0.325}, "Mg3": {"Vzz_1e21_V_per_m2": 0.22, "asymmetry": 0.26, "Vzz_axis": "towards a neighbouring Sn", "isotope": "25Mg", "quadrupole_coupling_size_MHz": 1.08, "highest_NQR_line_MHz": 0.319}, "Mg4": {"Vzz_1e21_V_per_m2": -0.15, "asymmetry": 0.04, "Vzz_axis": "towards a neighbouring Ca", "isotope": "25Mg", "quadrupole_coupling_size_MHz": 0.742, "highest_NQR_line_MHz": 0.223}, "Mg5": {"Vzz_1e21_V_per_m2": -0.64, "asymmetry": 0.98, "isotope": "25Mg", "quadrupole_coupling_size_MHz": 3.1, "highest_NQR_line_MHz": 0.822}, "Mg6": {"Vzz_1e21_V_per_m2": 0.23, "asymmetry": 0.1, "Vzz_axis": "at 42° to its shortest bond (to Mg)", "isotope": "25Mg", "quadrupole_coupling_size_MHz": 1.1, "highest_NQR_line_MHz": 0.33}, "Mg7": {"Vzz_1e21_V_per_m2": 0.32, "asymmetry": 0.98, "isotope": "25Mg", "quadrupole_coupling_size_MHz": 1.56, "highest_NQR_line_MHz": 0.413}, "Sn": {"Vzz_1e21_V_per_m2": -16.3, "asymmetry": 0.38}}}, "ground_state": {"method": "r²SCAN", "program": "dft", "energy_above_hull_meV_per_atom": 84, "magnetic_order": "none"}, "notes_on_the_results": {"notes": ["At Mg1, a coarser mesh of k-points changes the gradient by 21%.", "At Mg2, a coarser mesh of k-points changes the gradient by 17%.", "At Mg3, a coarser mesh of k-points changes the gradient by 13%.", "At Mg4, a coarser mesh of k-points changes the gradient by 11%.", "At Mg5, a coarser mesh of k-points changes the gradient by 8%.", "At Mg6, a coarser mesh of k-points changes the gradient by 16%.", "At Mg7, a coarser mesh of k-points changes the gradient by 10%.", "At Ca and Sn, a coarser mesh of k-points may change the gradient by up to a quarter, or by 0.04 × 10²¹ V/m² where it is small.", "Where the asymmetry is near 1, Vzz's sign and axis say little.", "The remaining notes are on the crystal's structure and ground state.", "Learned potentials relaxed some other structures of this formula and put them higher, and DFT didn't calculate them, so one may still be lower."]}, "run_times": {"this_property": ["r²SCAN single point with electric field gradients, 2 runs (16 atoms): 16 s (480 k-points) and 19 s (256 k-points) on 16 vCPUs."]}}